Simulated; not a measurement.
{"formula": "U3Co7B2", "space_group": "P6_3/mmc", "property": "electric field gradients and quadrupole couplings", "method": {"name": "r²SCAN", "program": "dft", "known_error": "In our tests on 74 crystals, none a known magnet or with a U, 83 quadrupole couplings lay typically 10% from the measured ones, but small ones can be far off, and in four salts with nearly degenerate d orbitals Fe's Mössbauer splittings were mostly 1.6 to 3 times too large."}, "notes": ["The gradients are for atoms at rest. Vzz is the tensor's principal value of largest size. A coupling is the size of eQVzz/h, for the isotope's tabulated quadrupole moment Q (Stone, IAEA, INDC(NDS)-0833, 2021). A site's number counts its element's sites in the structure's order.", "Spin–orbit coupling is left out, which can move the gradients at and beside U. In our tests it moved some heavy elements' by next to nothing, and Bi's in Bi₂Se₃ by over half.", "The remaining notes are on the crystal's structure and ground state.", "A partly filled 5f shell has several states in r²SCAN, and a calculation can end in one that is up to 0.1 eV per atom above the lowest, with another gap and another ranking of the magnetic orders. In our tests, r²SCAN's volumes for metals with moments on uranium ran from 4% too small to 7% too large.", "DFT can miss strong correlation in the 5f bands of uranium, so the real states at the Fermi level may be quite different.", "r²SCAN can give a metal moments that are too large, or that the real one lacks, and can choose the wrong order."], "caution": "Some of these results are doubtful; see the notes after them.", "structure": {"cell": {"a": 4.954, "c": 13.842}, "sites": [["U", "2c", "1/3", "2/3", 0.25], ["U", "4f", "1/3", "2/3", 0.0305], ["Co", "2a", 0, 0, 0], ["Co", "12k", 0.1651, 0.3302, 0.6477], ["B", "2b", 0, 0, 0.25], ["B", "2d", "1/3", "2/3", 0.75]], "relaxed_in": "r²SCAN", "starting_structure": "a measured one from the Crystallography Open Database"}, "values": {"sites": {"U1": {"Vzz_1e21_V_per_m2": null}, "U2": {"Vzz_1e21_V_per_m2": null}, "Co1": {"Vzz_1e21_V_per_m2": -2.12, "asymmetry": 0.3, "isotope": "59Co", "quadrupole_coupling_size_MHz": 21.5, "highest_NQR_line_MHz": 4.57}, "Co2": {"Vzz_1e21_V_per_m2": 2.22, "asymmetry": 0.47, "isotope": "59Co", "quadrupole_coupling_size_MHz": 22.6, "highest_NQR_line_MHz": 4.73}, "B1": {"Vzz_1e21_V_per_m2": -0.34, "asymmetry": 0.05, "Vzz_axis": "along c", "isotope": "11B", "quadrupole_coupling_size_MHz": 0.335, "highest_NQR_line_MHz": 0.168}, "B2": {"Vzz_1e21_V_per_m2": -0.3, "asymmetry": 0.06, "Vzz_axis": "along c", "isotope": "11B", "quadrupole_coupling_size_MHz": 0.291, "highest_NQR_line_MHz": 0.146}}}, "ground_state": {"method": "r²SCAN", "program": "dft", "energy_above_hull_meV_per_atom": 0, "magnetic_order": "antiferromagnetic", "kind_of_order_is_decided_in_this_method": false}, "notes_on_the_results": {"notes": ["In 10²¹ V/m², Vzz comes out as +93.0 (asymmetry 0.00) at U1 and +7.92 (asymmetry 0.82) at U2. That isn't given as a value, since the f shell may be partly filled, and this calculation can't be relied on for which of its orbitals are filled.", "By Löwdin's projections, B1's p orbital along the axis of Vzz holds 0.95 electrons, and the two across it 0.88 each on average; B2's p orbital along the axis of Vzz holds 0.97 electrons, and the two across it 0.89 each on average. These counts move charge from anions to cations, so they compare only between sites with like neighbours, and to about 0.03 electron. In our tests an imbalance of under 0.2 electron followed the gradient poorly.", "At Co1 and Co2, a coarser mesh of k-points may change the gradient by up to a quarter, or by 0.04 × 10²¹ V/m² where it is small.", "The gradients are those of the magnetic state, whose order, uneven filling of the orbitals or slight distortion can give a site a gradient or an asymmetry that the structure's symmetry forbids. Where it makes a site's atoms differ, the largest is given. Vzz runs from +1.74 to +2.22 at Co2. An NQR line leaves out the hyperfine field of that order, which would split it.", "Where the asymmetry is near 1, Vzz's sign and axis say little.", "The remaining notes are on the crystal's structure and ground state.", "The ground state's moments on uranium are the spins alone, without the orbital moments that spin–orbit coupling brings. The real moments on uranium, and their order, may be quite different, and in many such metals they vanish.", "The magnetic order is undecided, since the lowest states are too close to rank with confidence.", "In its magnetic order, a distortion strains the crystal by up to 0.3% and shifts atoms by up to 0.02 Å, which is averaged out in the structure that is given."]}, "run_times": {"this_property": ["r²SCAN single point with electric field gradients, 2 runs (48 atoms, spin-polarised): 4.8 min (135 k-points) and 6.0 min (180 k-points) on 16 vCPUs (AMD EPYC).", "r²SCAN single point (48 atoms, 200 k-points, spin-polarised): 11 min on 16 vCPUs (AMD EPYC).", "Together these used 5.9 vCPU-hours."]}}